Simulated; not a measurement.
{"formula": "La7FeBr12", "space_group": "R-3", "property": "refractive index and optical absorption", "method": {"name": "r²SCAN+rVV10 by independent particles, moved to HSE06's gap, without excitons, local fields, phonons or spin–orbit coupling", "program": "dft", "known_error": "We have no test on magnets, and in our tests on 54 other crystals with direct gaps over 1.2 eV, it missed the refractive index measured below the gap by 3% on average."}, "notes": ["HSE06 can hold up moments and open a false gap in a compound that is really a metal, as many with one d electron or a mixed valence are.", "The onsets share the error of HSE06's gap. In our tests on 44 magnetic insulators of 3d metals, HSE06 missed the measured gap, mostly an edge of absorption, by 0.7 eV on average, and was usually too wide.", "The remaining notes are on the crystal's structure and ground state.", "Without a U, the gap in r²SCAN+rVV10 of a compound with moments on an open d shell can be several times too narrow.", "r²SCAN+rVV10 can choose the wrong magnetic order, or give one to a crystal that really has none."], "caution": "Some of these results are doubtful; see the notes after them.", "values": {"refractive_index_at_long_wavelengths": 2.79, "electronic_permittivity": 7.78, "refractive_index_at_589_nm": 2.88, "refractive_index_at_589_nm_by_polarisation": {"across c": 2.98, "along c": 2.65}, "birefringence_at_long_wavelengths": 0.852, "birefringence_at_589_nm": 0.361, "abbe_number": null, "onset_of_direct_absorption_at_1_per_μm_eV": 0.66, "onset_above_band_gap_eV": 0.04, "onset_of_direct_absorption_at_10_per_μm_eV": 0.77, "direct_absorption_at_589_nm_per_μm": 11, "efficiency_of_an_ideal_solar_cell_0.5_μm_thick_by_direct_absorption_percent": 19.3}, "structure": {"cell": {"a": 15.275, "c": 10.163}, "sites": [["La", "3a", 0, 0, 0], ["La", "18f", 0.0427, 0.1626, 0.3378], ["Fe", "3b", 0, 0, 0.5], ["Br", "18f", 0.0257, 0.5881, 0.1627], ["Br", "18f", 0.0507, 0.1912, 0.8486]], "relaxed_in": "r²SCAN+rVV10", "starting_structure": "a calculated one from the Alexandria database"}, "ground_state": {"method": "r²SCAN+rVV10", "program": "dft", "energy_above_hull_meV_per_atom": 44, "magnetic_order": "antiferromagnetic", "kind_of_order_is_decided_in_this_method": false}, "notes_on_the_results": {"notes": ["Every transition is moved up by 0.25 eV, which makes the least direct gap 0.62 eV, as in HSE06. That is also its band gap.", "The transition across r²SCAN+rVV10's least direct gap is weak: its Kane energy 2|p|²/m is 0.02 eV, as a mean over polarisations (0.01 across c and 0.04 along c). The first transition at that point whose mean Kane energy is 1 eV or more lies 2.39 eV higher.", "Some polarisation reaches 1 per μm at 0.63 eV, and at 0.71 eV all of them do, a spread of 0.09 eV. By axis, it is first reached at 0.65 eV across c and 0.67 eV along c. In between, the strongest absorption falls back to 1.7 per μm, at 0.70 eV.", "Up to 8 eV, the mean ε₂, smoothed by 0.1 eV, has peaks of 7.5 at 0.8 eV, 4.4 at 2.3 eV, 4.3 at 3.0 eV and 4.2 at 4.6 eV.", "Light of 589 nm lies above the direct gap, so the index there is the real part of a complex one, which we haven't tested and which can change fast with the wavelength. The mean index doesn't rise from 656 nm to 486, where it is 2.70 and 2.02, so it has no Abbe number.", "Sunlight (AM1.5G) offers 61.5 mA/cm² above the band gap of 0.62 eV, of which a film 500 nm thick on a mirror, with no reflection at its front, absorbs 60.2. With only the radiative loss of a perfect absorber with that gap, a film's efficiency would be 19.3%.", "In a magnet one shift for all transitions is crude, and those within an ion's own shell, which colour many such crystals, are missing. Its magnetic order, with its orbitals, has less symmetry than the given structure, and so adds to any difference between polarisations. Domains, or warmth, would average that part out. r²SCAN+rVV10 misplaces the f levels of La, so the transitions from or to them are unreliable.", "The order of its spins splits polarisations that the given structure makes alike, so the spread of the onsets is unsure, and the birefringence may owe something to that order.", "Where absorption is strong near so narrow a direct gap, a small error in that gap changes the index greatly, even at long wavelengths. So the index, the permittivity and any birefringence may be far off.", "The remaining notes are on the crystal's structure and ground state.", "The magnetic order is undecided, since the states that were compared may fill their orbitals differently."]}, "run_times": {"this_property": ["HSE06 single point with band energies, 2 runs (40 atoms, 4 k-points, bands at 6 k-points, spin-polarised): 5.6 to 5.9 min each on 32 vCPUs (Intel Xeon).", "PBEsol+U single point, 6 runs (40 atoms, 4 k-points, spin-polarised): 9 to 29 s each on 16 vCPUs (AMD EPYC), summing to 96 s.", "PBEsol+U search for the lowest filling of the orbitals (40 atoms, 4 k-points, spin-polarised, light settings): 2.0 min on 16 vCPUs (AMD EPYC).", "r²SCAN+rVV10 single point with independent-particle optics (40 atoms, 32 k-points, 588 bands, k·p interpolation between the k-points, spin-polarised): 7.5 min on 16 vCPUs (AMD EPYC).", "r²SCAN+rVV10 single point with independent-particle optics, with its SCF unconverged, 2 runs (40 atoms, 32 k-points, 1 k-point for the optics, 231 empty bands, spin-polarised): 20 to 33 min each on 16 vCPUs (AMD EPYC).", "r²SCAN+rVV10 single point with independent-particle optics (40 atoms, 32 k-points, 1 k-point for the optics, 231 empty bands, spin-polarised): 31 min on 32 vCPUs (Intel Xeon).", "Together these used 40 vCPU-hours."]}}